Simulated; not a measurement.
{"formula": "MnIrZn4", "space_group": "Cmcm", "property": "orbital make-up of the electronic states", "method": {"name": "r²SCAN, with Löwdin's projections of the states", "program": "our DFT code", "known_error": "In our tests on 61 crystals, our DFT code and VASP agreed within 0.05 eV on a centre and 1 point on a share nine times in ten, but another choice of orbitals often changes a share by 10 to 60% of itself, and typically moves a centre by 0.1 eV, or by 0.3 for an early metal's d and 0.7 for a metal's p."}, "notes": ["Our DFT code projects the states on free atoms' orbitals, made orthogonal by Löwdin's method, and our own script averages over energy, so counts and shares are approximate.", "A shell's centre is the mean energy of the middle 80% of its filled states, over all its element's atoms, and its marks are the means around their 10% and 90% points. Its count includes its share of the bonds, so a formally empty shell has one too.", "In our tests against measurement (in arXiv:1505.05245 and arXiv:2007.11150), r²SCAN put the d states of Zn and Cd 1.6 to 3.2 eV too high.", "Energies are from the Fermi level, and states are counted down to −12 eV, or −17 for Zn 3d. A shell may have gaps between its marks, so its centre is a mean and needn't be a level. Weight in a distant band can pull a mark far out, and the centre too.", "Densities of states are of both spins, and are converged to about 5%, except beside narrow peaks and in dips. Those at the Fermi level are averaged over about 0.1 eV, so beside a steep edge they take in its tail.", "These states are calculated without spin–orbit coupling, which would split Ir 5d.", "The remaining notes are on the crystal's structure and ground state.", "r²SCAN can give a metal moments that are too large, or that the real one lacks, and can choose the wrong order."], "caution": "Some of these results are doubtful; see the notes after them.", "values": {"filled_shells": {"Mn 3d": {"electrons_per_atom": 5.7, "centre_eV": -3.18, "lower_mark_eV": -4.9, "upper_mark_eV": -1.3}, "Ir 5d": {"electrons_per_atom": 8.5, "centre_eV": -2.74, "lower_mark_eV": -5.4, "upper_mark_eV": -1.1}, "Zn 3d": {"electrons_per_atom": 10.0, "centre_eV": -7.72, "lower_mark_eV": -8.3, "upper_mark_eV": -7.0}}, "states_at_the_fermi_level_per_eV_per_atom": 0.23, "mean_states_per_eV_per_atom_in_ranges_from_the_fermi_level": {"−1.5 to 0 eV": 0.39, "−0.3 to 0 eV": 0.27, "0 to 0.3 eV": 0.22, "0 to 1.5 eV": 0.33}, "shares_at_the_fermi_level_percent": {"Ir 5d": 24, "Mn 3d": 22, "Zn 3d": 2, "the rest": 53}, "states_at_the_fermi_level_per_eV_per_atom_of_its_element": {"Mn 3d": 0.31, "Ir 5d": 0.33, "Zn 3d": 0.006}}, "structure": {"cell": {"a": 5.349, "b": 14.614, "c": 4.228}, "sites": [["Mn", "4c", 0, 0.1204, 0.25], ["Ir", "4c", 0, 0.6296, 0.25], ["Zn", "8g", 0.2384, 0.4583, 0.25], ["Zn", "8g", 0.2478, 0.2922, 0.25]], "relaxed_in": "r²SCAN", "starting_structure": "a calculated one from the Alexandria database"}, "ground_state": {"method": "r²SCAN", "program": "our DFT code", "energy_above_hull_meV_per_atom": 7, "magnetic_order": "antiferromagnetic"}, "notes_on_the_results": {"notes": ["Within 1.5 eV of the Fermi level the density of states, per eV and atom and averaged over about 0.1 eV, is highest (0.76) at the upper end of that range. Within 1.5 eV of the Fermi level it is lowest (0.20) at +0.15 eV.", "The rest of the states lies in shells that aren't named, such as most elements' outer s, or in no orbital, as between the atoms. At the Fermi level it is so large that the named shells are a poor description. Most metals' empty p shells aren't projected on, so their neighbours' counts and shares take in part of that weight."]}, "run_times": {"this_property": ["Our DFT code, r²SCAN single point with density of states (24 atoms, 180 k-points, 1,008-point k-mesh for the density of states, spin-polarised): 16 min on 16 vCPUs (Intel Xeon)."]}}